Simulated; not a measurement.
{"formula": "Cu2InVSe4", "space_group": "Ama2", "property": "relaxed structure and formation energy", "method": {"name": "r²SCAN", "program": "dft", "known_error": "On compounds other than oxides and halides in our tests, it missed measured formation enthalpies by 0.06 eV per atom and volumes by 1.6% on average. Its competing phases and elements may have used any of our builds. Put on one zero, their energies agreed within 0.13 meV per atom in nine of ten, but about one magnetic run in fifty ended in another state."}, "notes": ["The hull is built from a list of measured and predicted phases of these elements, in the same method. Most of those were relaxed by a learned potential and then loosely by DFT, which in a few left the potential's cell as it was.", "In our tests the cohesive energies of 22 transition metals missed by 0.4 eV per atom on average, and a compound carries its elements' errors in proportion.", "A label such as Cu1 counts that element's sites, in the structure's order.", "Our list of phases has no other structure of this formula, so none was compared.", "r²SCAN puts Cu's and Ag's filled d levels too high, so such a compound's gap is typically 0.6 to 1.1 eV too narrow, and can close."], "values": {"formation_energy_eV_per_atom": -0.537, "energy_above_hull_meV_per_atom": 115, "cohesive_energy_eV_per_atom": 3.66, "band_gap_eV": 1.02, "gap_is_direct": false, "least_direct_gap_eV": 1.11, "density_g_per_cm3": 5.09, "volume_Å3_per_atom": 24.83, "magnetic_order": "none", "dimensions_of_bonding": 3, "is_polar": true, "nearest_neighbours_Å": {"V–Se": 2.28, "Cu–Se": 2.39, "In–Se": 3.05}, "neighbours": {"Cu1 and Cu2": "4 Se at 2.39 to 2.41 Å and 2 V at 2.76 to 2.78 Å [CuSe₄ tetrahedron, angles 105 to 117°]", "In": "4 Se (1 at 3.05, 2 at 3.15 and 1 at 3.64 Å) [InSe₄, all to one side, with angles of 70, 74, 79 and 142°; 3 more Se at 3.85 to 3.86 Å]", "V": "4 Se (1 at 2.28, 2 at 2.32 and 1 at 2.35 Å) and 4 Cu (2 at 2.76, 1 at 2.77 and 1 at 2.78 Å) [VSe₄ tetrahedron]", "Se1": "1 V at 2.35 Å, 3 Cu (2 at 2.39 and 1 at 2.41 Å) and 1 In at 3.64 Å", "Se2": "1 V at 2.28 Å, 1 Cu at 2.39 Å (V–Se–Cu 73°) and 1 In at 3.05 Å", "Se3": "1 V at 2.32 Å, 2 Cu at 2.39 and 2.40 Å and 1 In at 3.15 Å"}, "shortest_distances_of_other_pairs_Å": {"Cu–Cu": 3.8, "Cu–In": 3.95}, "lowest_mixture_of_other_formulas": [{"formula": "CuInSe2", "space_group": "I-42d", "share_of_atoms": 0.5, "formation_energy_eV_per_atom": -0.559, "structure_is_from": "the Materials Project"}, {"formula": "Cu3VSe4", "space_group": "P-43m", "share_of_atoms": 0.25, "formation_energy_eV_per_atom": -0.576, "structure_is_from": "the Materials Project"}, {"formula": "V3Se4", "space_group": "C2/m", "share_of_atoms": 0.219, "formation_energy_eV_per_atom": -1.047, "structure_is_from": "the Materials Project"}, {"formula": "Cu", "share_of_atoms": 0.031}], "energy_above_that_mixture_meV_per_atom": 115}, "structure": {"cell": {"a": 7.598, "b": 18.852, "c": 5.548}, "sites": [["Cu", "4a", 0, 0, 0], ["Cu", "4b", 0.25, 0.1098, 0.4883], ["In", "4b", 0.25, 0.3154, 0.3517], ["V", "4b", 0.25, 0.1065, 0.9869], ["Se", "4b", 0.25, 0.0054, 0.7385], ["Se", "4b", 0.25, 0.2077, 0.7621], ["Se", "8c", 0.0012, 0.392, 0.7252]], "relaxed_in": "r²SCAN", "before_relaxation": {"source": "a calculated one from the Open Quantum Materials Database", "space_group": "Ama2", "cell": {"a": 7.604, "b": 18.611, "c": 5.568}, "sites": [["Cu", "4a", 0, 0, 0], ["Cu", "4b", 0.25, 0.1127, 0.4829], ["In", "4b", 0.25, 0.3124, 0.3], ["V", "4b", 0.25, 0.109, 0.9823], ["Se", "4b", 0.25, 0.0057, 0.733], ["Se", "4b", 0.25, 0.213, 0.7585], ["Se", "8c", 0.0037, 0.3884, 0.7191]]}}, "notes_on_the_results": {"notes": ["DFT reaches this structure both by itself and after a learned potential has taken the relaxation's first steps. No distortion of lower symmetry was looked for, except any that an order of spins or orbitals brings, so the crystal may be unstable against one.", "Through its 4 Se, Cu1 shares edges with 2 In and 2 V, and corners with 6 Cu (Cu–Se–Cu 105 to 113°). Through its 4 Se, Cu2 shares edges with 2 V, and corners with 4 Cu (Cu–Se–Cu 109 to 113°) and 4 In. Through its 4 Se, In shares edges with 2 Cu, and corners with 4 Cu and 4 V. Through its 4 Se, V shares edges with 4 Cu, and corners with 4 In.", "The formation energy is relative to fcc Cu, tetragonal In, bcc V and trigonal Se.", "No moments survive from a start with parallel spins.", "The band gap is indirect, from the zone-boundary point k = (0, 0.5, 0.5) to Γ. The least direct gap lies at the zone-boundary point k = (0, 1, 0). Here k is in the reciprocal axes of the conventional cell."]}, "run_times": {"relaxation_and_ground_state": ["The learned potential PET-OMat, first guess at the structure, which DFT may not use (16 atoms): 13 s on 4 vCPUs (AMD EPYC).", "r²SCAN single point, 2 runs (16 atoms, 24 k-points, spin-polarised): 43 s each on 4 vCPUs (Intel Xeon).", "r²SCAN relaxation, 3 runs (16 atoms, 24 k-points): from 33 s (4 steps) to 73 s (7 steps) on 4 vCPUs (Intel Xeon), summing to 2.5 min.", "r²SCAN relaxation (16 atoms, 135 k-points, 2 steps): 23 s on 16 vCPUs (Intel Xeon).", "r²SCAN single point with band energies (16 atoms, 24 k-points, bands at 50 k-points): 19 s on 16 vCPUs (Intel Xeon).", "r²SCAN single point with band energies (16 atoms, 24 k-points, bands at 30 k-points): 40 s on 4 vCPUs (Intel Xeon).", "Together these used 30 vCPU-minutes."]}}